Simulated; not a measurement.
{"formula": "CaMgSi2O6", "space_group": "C2/c", "property": "point defect", "of": {"defect": "P on Si's site"}, "method": {"name": "HSE06 supercell at one k-point, with the atoms held where r²SCAN left them after a search in PBEsol, and corrected for its size", "program": "VASP 6.6.1, with our DFT code for the band gap and the permittivities, and pydefect 0.10.1 for the correction", "known_error": "Twenty donors' levels were 0.13 eV from measured ones on average, but the eight deeper than 0.1 eV were 0.3 off and the worst 1.2."}, "notes": ["Charges from +1 to −1 were calculated, in a supercell of 80 atoms whose images lie 9.8 Å apart. There, at one mean-value k-point, away from Γ, VASP relaxed twelve defect structures with PBEsol, and then, with r²SCAN, the best at each charge that the defect held. A relaxation stops, often at its first step in the second functional, once it is predicted to gain under 4 meV more in the first or 8 meV in the second, and that gain is counted. One that runs out of steps may have up to 50 meV left. The size correction (after Kumagai and Oba) uses a static permittivity of 7.3 to 9.5 by axis.", "Only the nearest neighbours are listed, so longer bonds may be left out.", "The remaining notes are on the crystal's structure and ground state.", "The gap in r²SCAN is typically 20 to 30% too narrow, by our tests."], "caution": "Some of these results are doubtful; see the notes after them.", "structure": {"cell": {"a": 9.759, "b": 8.907, "c": 5.26, "beta": 105.98}, "sites": [["Ca", "4e", 0, 0.1993, 0.25], ["Mg", "4e", 0, 0.5913, 0.25], ["Si", "8f", 0.2136, 0.0935, 0.7691], ["O", "8f", 0.1157, 0.4123, 0.1425], ["O", "8f", 0.1382, 0.2505, 0.6798], ["O", "8f", 0.1494, 0.0174, 0.0028]], "relaxed_in": "r²SCAN", "starting_structure": "a measured one from the Crystallography Open Database"}, "values": {"host_band_gap_eV": 7.01, "stable_charges": [1, -1], "transition_levels": [{"charges": "+1/-1", "above_valence_band_eV": 5.03, "below_conduction_band_eV": 1.97}]}, "ground_state": {"method": "r²SCAN", "program": "our DFT code", "energy_above_hull_meV_per_atom": 0, "magnetic_order": "none"}, "notes_on_the_results": {"notes": ["VASP then ran HSE06 on four of the defect's structures and on the perfect cell, with the atoms held. Those are the states that were stable in r²SCAN or might become so, and the hybrid hasn't tested any other charge. The valence-band top is the perfect cell's highest level, moved by r²SCAN's step from its k-point to the true top, and the gap of 7.0 eV is HSE06's by our DFT code.", "As the Fermi level rises through the gap, the defect's charge goes from +1 to −1. (+1/−1) lies 5.03 eV above the valence-band top and 1.97 eV below the conduction-band bottom. It takes more than one electron at once (negative U), and there the charge 0 lies 1.04 eV higher.", "Counting from the valence-band top, the study from r²SCAN's energies, in the same gap, has (+1/−1) at 5.01 eV.", "At a charge of +1, it has 4 O at 1.51 to 1.60 Å, where Si had 4 O at 1.59 to 1.69 Å. At a charge of −1, it has 3 O at 1.53 to 1.67 Å, where Si had 4 O at 1.59 to 1.69 Å (of which 1 O is now 3.00 Å away), and lies 1.0 Å off the site.", "HSE06 often makes so wide a gap too narrow, by a few tenths of an eV or, in the widest, by over 2 eV, so levels may lie further from one edge or both than is given, and one just inside the true gap may be missed.", "The remaining notes are on the crystal's structure and ground state.", "Learned potentials relaxed some other structures of this formula and put them higher, and DFT didn't calculate them, so one may still be lower."]}, "run_times": {"this_property": ["Our DFT code, r²SCAN single point (20 atoms, 45 k-points): 6 s on 4 vCPUs (AMD EPYC).", "Our DFT code, HSE06 single point (20 atoms, 30 k-points): 35 s on 16 vCPUs (AMD EPYC).", "Our DFT code, r²SCAN single point with band energies (20 atoms, 90 k-points, bands at 4 k-points): 21 s on 4 vCPUs (AMD EPYC).", "Our DFT code, r²SCAN DFPT Γ-point phonons, permittivity and Born charges with their ground state (20 atoms, 45 k-points, further k-points of its own for the field's response): 82 s on 16 vCPUs (Intel Xeon).", "pydefect, finite-size charge corrections, 21 runs: 2 to 5 s each on 4 vCPUs (AMD EPYC), summing to 60 s.", "Its runs, timed or not, include those on the perfect crystal, and the semilocal search for the defect's structures."]}}